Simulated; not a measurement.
{"formula": "NaCa2OsO6", "space_group": "P2_1/c", "property": "Bader charges", "method": {"name": "r²SCAN, with Bader's analysis of the density", "program": "our DFT code", "known_error": "In our tests on over 100 crystals, our DFT code's and VASP's mean charges of an element differed by 0.01 e in the median, and by about 0.3 e at most, in perchlorates, where our DFT code's match a calculation with all the electrons."}, "notes": ["A Bader charge is not an oxidation state: in a salt it's usually smaller, and in an alloy it also counts how the atoms share the space.", "Our own script averages the atoms' charges, and gives any maximum of the density on a bond between two like atoms of a non-metal or metalloid to those atoms.", "Electrons between the atoms, as in an electride, count as an atom's unless the density has a maximum there.", "The values leave out spin–orbit coupling.", "The remaining notes are on the crystal's structure and ground state.", "Without a U, r²SCAN can turn an insulating oxide or halide with moments into a metal.", "The magnetic orders were compared without spin–orbit coupling, which is strong on Os, and can change which is lowest.", "r²SCAN can give a metal moments that are too large, or that the real one lacks, and can choose the wrong order."], "caution": "The crystal's structure or ground state is in some doubt; see the notes after the results.", "structure": {"cell": {"a": 5.445, "b": 5.789, "c": 9.437, "beta": 123.55}, "sites": [["Na", "2a", 0, 0, 0], ["Ca", "4e", 0.2196, 0.0708, 0.7396], ["Os", "2d", 0.5, 0, 0.5], ["O", "4e", 0.1639, 0.1708, 0.4507], ["O", "4e", 0.2772, 0.7309, 0.4306], ["O", "4e", 0.3925, 0.052, 0.2741]], "relaxed_in": "r²SCAN", "starting_structure": "a calculated one from the Alexandria database"}, "values": {"mean_charges_e": {"Na": 0.87, "Ca": 1.62, "Os": 2.76, "O": -1.14}, "mean_basin_volumes_Å3": {"Na": 7.4, "Ca": 11.8, "Os": 9.2, "O": 14.0}}, "ground_state": {"method": "r²SCAN", "program": "our DFT code", "energy_above_hull_meV_per_atom": 0, "magnetic_order": "ferromagnetic", "kind_of_order_is_decided_in_this_method": false}, "notes_on_the_results": {"notes": ["The remaining notes are on the crystal's structure and ground state.", "The magnetic order is undecided, since the lowest states are too close to rank with confidence."]}, "run_times": {"this_property": ["Our DFT code, r²SCAN single point with Bader charges (20 atoms, 400 k-points, spin-polarised): 2.0 min on 16 vCPUs (Intel Xeon)."]}}